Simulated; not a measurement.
{"subject": "Diffusion of one Co adatom on bare InAs(110)", "series": ["Adatoms on bare InAs(110), in which the adatom changes", "Co adatoms on bare faces of compounds and semiconductors, in which the substrate changes"], "substrate": "The cell has In₃₀As₃₀ and one adatom, in 12.90 × 12.16 Å at 90°, and is 24.6 Å high. The slab was cut from the bulk crystal, with 5 atomic layers and a bare, relaxed back. The lowest 2 are held. Its lattice constants are r²SCAN+rVV10's. The clean slab was relaxed in each semilocal method, also from one random shake, which found nothing lower by over 0.02 eV.", "method": {"r²SCAN+rVV10": "Plane-wave PAW in the DFT code, with a cutoff of 510 eV (the middle of a smooth one), 2 × 2 k-points shifted off Γ, Gaussian smearing of 0.01 eV extrapolated to zero, and a dipole correction. Spin is collinear, with a free moment. Each site and saddle is converged to 0.03 eV/Å on DFT's own forces, and each saddle's DFT curvature along its path is negative or nearly zero, unless a doubt says otherwise. Forces had an SCF tolerance of 1e-6 eV an atom, which is looser than the default. Each energy had the default, and the program's search for lower electronic states.", "rev-vdW-DF2": "Converged in the same way in the same cell, with a cutoff of 420 eV. r²SCAN+rVV10's points didn't give its barriers, so it had a search of its own, from those paths.", "PBEsol": "Converged in the same way in the same cell, with a cutoff of 420 eV. r²SCAN+rVV10's points didn't give its barriers, so it had a search of its own, from those paths.", "HSE06+D3(BJ)": "Single points on r²SCAN+rVV10's structures, at 420 eV, with the search for lower electronic states. D3 has its published weights, under which its coefficients can jump along a path, so the barriers are HSE06's without it. Only each route's highest saddle was repeated.", "search": "The learned potential PET-OMat-S v1.0.0, corrected to this case's 122 r²SCAN+rVV10 points, proposed the structures. From 16 unlike places it found 1 site and traced 5 paths between sites. Exchange with the surface's atoms isn't covered. Every energy here is DFT's, but which sites a saddle joins, and the stability of each point in other directions, rest on that corrected potential. One more round let routes stop at minima beneath the surface that lie above the lowest site, and gave no clearly lower route on the corrected potential.", "left_out": "The energies have no zero-point or thermal part, and no spin–orbit coupling. The cell is neutral, and the surface has no defects but those named."}, "known_errors": ["Against 87 measured barriers on flat faces, mostly of metals, r²SCAN+rVV10's median error is 26% (0.08 eV), more often too high than too low, which misses our mark of 20%. Between cases that share an adatom or a substrate and differ by over 0.1 eV, it has the right order in 169 of 186 pairs, with a mean error of 47% of the mean difference. The measurements have errors too, and those of different laboratories sometimes differ severalfold. Only 9 of them aren't on metals (Ge(001), Si(001), TiO2(110), graphene), and there the median error is 31% (0.09 eV), or 26% in PBEsol.", "Against 26 measured adsorption energies of metal atoms, nearly all on metals, r²SCAN+rVV10's median error is 26% (0.53 eV; always guessing the measured median gives 15%), and it binds too strongly in 21. That misses our mark of 10%.", "A harder search from other starts, begun on another potential, was made for 19 random cases of this sort (4 slower ones, on the less symmetric faces above all, had not ended, and may do worse). It changed 1 of 18 barriers by over 0.03 eV (+0.12 eV), and 3 more had a value in only one of the searches. Rearranged structures are only met by chance, and it met one over 0.1 eV below the usual search's lowest in 4 of those cases. In one its lowest site was 0.1 eV (3%) lower.", "Thicker or wider slabs of this sort weren't tried with an adatom."], "meanings": "An adsorption energy is from the clean slab and the free atom, and is negative where the atom binds. A barrier for hopping is the highest saddle on the lowest route that was found from the adatom's lowest site to a copy of it, less that site's energy. A structure counts as rearranged, and not as a site, if an atom of the slab has left its place, or if the adatom lies over 2 Å below where it would touch the slab from above (by covalent radii).", "doubts": ["Some of these results are doubtful; see the notes after them."], "energies_eV": {"barrier for hopping, in the easiest direction": {"r²SCAN+rVV10": 0.216, "PBEsol": 0.324, "HSE06": 0.096}, "barrier for hopping, in any other direction": {"r²SCAN+rVV10": 1.145, "HSE06": 0.841}, "adsorption energy": {"r²SCAN+rVV10": -2.693, "PBEsol": -3.556, "HSE06+D3(BJ)": -1.987}, "adsorption energy in the rearranged structure": {"r²SCAN+rVV10": -3.214}}, "not_found": ["rev-vdW-DF2 has no barrier for hopping in the easiest direction, as the paths that were tried lead down into a rearranged structure.", "PBEsol has no barrier for hopping in any other direction, as its search found no stable site or no path for that.", "The adsorption energy isn't given in rev-vdW-DF2. Near r²SCAN+rVV10's site it converged to -3.20 eV, in a structure that its search didn't count as a site, and the lowest one that it did count has -2.50 eV."], "agreement_between_methods": ["They agree on the sign of each energy that more than one of them gives."], "routes_in_r²SCAN+rVV10": {"barrier for hopping, in the easiest direction": "The route runs along the [1-10] chains. On the corrected potential the route has 2 moves, of 0.9 and 3.4 Å, and advances by (-4.3, 0.0) Å.", "barrier for hopping, in any other direction": "The route runs across the [1-10] chains. On the corrected potential the route has 1 move, of 6.1 Å, and advances by (0.0, 6.1) Å."}, "sites_and_saddles_in_r²SCAN+rVV10": {"lowest site": {"nearest_neighbours_A": "1 As at 2.38, 1 As at 2.40, 1 In at 2.63, 1 In at 2.70, 1 As at 3.04, 1 In at 3.05", "height_over_the_clean_slab's_outermost_atom_A": -0.57, "most_displaced_atom_of_the_slab": "In, by 0.58 Å", "adatom's_Bader_charge_e": 0.22, "adatom's_Hirshfeld_moment_muB": 1.58, "cell's_moment_muB": 1.0, "highest_filled_and_lowest_empty_level_at_the_sampled_k_points_from_the_vacuum_eV": {"r²SCAN+rVV10": [-4.71, -4.01], "HSE06+D3(BJ)": [-4.73, -3.79]}, "atoms_around_the_adatom_A": "Co 0.00 0.00 0.00; As 1.60 -1.66 0.61; As -0.50 1.11 -2.07; In 1.75 -0.39 -1.92; In -0.45 2.66 0.18; As -2.56 -1.56 0.54; In -0.52 -3.00 -0.16; In -2.65 -0.39 -1.88"}, "saddle of the hop in the easiest direction": {"energy_over_the_lowest_site_eV": 0.216, "nearest_neighbours_A": "1 As at 2.41, 1 As at 2.51, 1 In at 2.60, 1 In at 2.63", "height_over_the_clean_slab's_outermost_atom_A": -0.48, "most_displaced_atom_of_the_slab": "In, by 0.54 Å", "adatom's_Bader_charge_e": 0.27, "adatom's_Hirshfeld_moment_muB": 1.71, "cell's_moment_muB": 1.0, "highest_filled_and_lowest_empty_level_at_the_sampled_k_points_from_the_vacuum_eV": {"r²SCAN+rVV10": [-4.44, -3.96], "HSE06+D3(BJ)": [-4.47, -3.74]}, "adatom's_rough_share_of_the_motion_along_the_path": 0.84, "atoms_around_the_adatom_A": "Co 0.00 0.00 0.00; As -0.55 -2.32 0.38; As 1.52 0.38 -1.96; In -0.60 -1.25 -2.19; In 1.58 2.10 0.24; As -2.71 0.36 -1.94; In -2.70 2.32 -0.19; As -0.59 3.66 0.53; In 1.62 -3.67 -0.23"}, "saddle of the hop in another direction": {"energy_over_the_lowest_site_eV": 1.145, "nearest_neighbours_A": "1 As at 2.23, 1 In at 2.43", "height_over_the_clean_slab's_outermost_atom_A": 1.37, "most_displaced_atom_of_the_slab": "In, by 0.62 Å", "adatom's_Bader_charge_e": 0.19, "adatom's_Hirshfeld_moment_muB": 1.6, "cell's_moment_muB": 1.0, "highest_filled_and_lowest_empty_level_at_the_sampled_k_points_from_the_vacuum_eV": {"r²SCAN+rVV10": [-4.58, -3.72], "HSE06+D3(BJ)": [-4.45, -3.34]}, "adatom's_rough_share_of_the_motion_along_the_path": 0.77, "atoms_around_the_adatom_A": "Co 0.00 0.00 0.00; As -1.52 1.01 -1.28; In 1.17 -1.08 -1.84; As 3.07 0.69 -1.36; In -3.46 -0.56 -2.03; In -1.18 2.01 -3.70"}, "rearranged structure": {"energy_over_the_lowest_site_eV": -0.521, "nearest_neighbours_A": "3 As at 2.39, 1 In at 2.77", "height_over_the_clean_slab's_outermost_atom_A": -0.67, "most_displaced_atom_of_the_slab": "In, by 2.98 Å, with its neighbours 1 Co at 2.77, 1 As at 3.07, 1 As at 3.08, 1 As at 3.14 Å", "adatom's_Bader_charge_e": 0.42, "adatom's_Hirshfeld_moment_muB": 2.24, "cell's_moment_muB": 3.0, "highest_filled_and_lowest_empty_level_at_the_sampled_k_points_from_the_vacuum_eV": {"r²SCAN+rVV10": [-4.88, -3.93]}, "atoms_around_the_adatom_A": "Co 0.00 0.00 0.00; As 0.00 -1.65 -1.72; As -1.95 1.24 0.62; As 1.95 1.24 0.62; In 0.00 -2.43 1.32; In -2.13 2.66 -1.57; In 2.13 2.66 -1.57; In 0.00 -0.18 -3.91"}}, "in_the_other_searches": {"rev-vdW-DF2": {"lowest site": {"nearest_neighbours_A": "2 As at 2.26, 1 In at 2.33", "size_of_the_adatom's_moment_muB": 1.05}}, "PBEsol": {"lowest site": {"nearest_neighbours_A": "1 As at 2.44, 1 As at 2.47, 1 In at 2.52, 1 As at 2.73, 1 In at 2.74, 1 In at 2.78", "size_of_the_adatom's_moment_muB": 1.04}, "saddle of the easiest hop": {"nearest_neighbours_A": "1 As at 2.30, 1 As at 2.32, 1 In at 2.48, 1 In at 2.62", "size_of_the_adatom's_moment_muB": 1.15}}}, "clean_surface": {"band_edges_on_a_Γ_centred_2x2_mesh_from_the_vacuum_eV": {"r²SCAN+rVV10": [-5.1, -4.14], "HSE06+D3(BJ)": [-5.23, -3.97]}, "the_same_at_the_k_points_of_the_adatom's_runs,_which_can_miss_the_edges": {"r²SCAN+rVV10": [-5.4, -3.71], "HSE06+D3(BJ)": [-5.54, -3.54]}}, "free_atom": {"moment_muB": {"r²SCAN+rVV10": 3.0, "rev-vdW-DF2": 3.0, "PBEsol": 3.0, "HSE06+D3(BJ)": 3.0}}, "notes_on_the_results": {"doubts": ["In r²SCAN+rVV10 another search's lowest site relaxed into a rearranged structure, 0.16 eV under its own. So its barriers are those of a metastable adatom.", "The search in r²SCAN+rVV10 ended with a site or path that DFT hadn't converged and that might change a barrier.", "In r²SCAN+rVV10 the routes are those of an earlier round of the search. The last round's corrected potential lost one of them, or put its site or top at a point that DFT hadn't converged, within 0.1 eV.", "The search met a structure in which the atom has gone beneath the surface, or displaced or reacted with its atoms, and which is 0.52 eV lower in r²SCAN+rVV10, 1.09 eV lower in rev-vdW-DF2 and 0.42 eV lower in PBEsol. So any barriers are those of a metastable adatom, and the barrier to that structure, which wasn't calculated, may be lower.", "In r²SCAN+rVV10 a path between sites that is lower than the hop leads down into a rearranged structure, on the corrected potential. It wasn't counted as a hop, so the atom may well sink or react before it hops, and no rates are given.", "At the lowest site the atom lies within the top layers, with six or more of their atoms around it, so it is no ordinary adatom.", "In HSE06+D3(BJ) the spin differs between a site and its saddle. The barrier assumes that it changes freely, and a crossing of the two states elsewhere on the path could lie higher."]}, "run_times": ["r²SCAN+rVV10 relaxation of a clean slab (60 atoms): 108 s on 16 vCPUs (AMD EPYC).", "search for sites and paths on the learned potential PET-OMat-S v1.0.0 (61 atoms): 147 s on 8 vCPUs (Intel Xeon).", "r²SCAN+rVV10 single points that steer the search in the DFT code, 20 runs (61 atoms): 248 to 3,271 s each on 16 vCPUs (AMD EPYC, AMD EPYC 9755, Intel Xeon).", "search for sites and paths on the learned potential PET-OMat-S v1.0.0, corrected to the DFT points so far, 20 runs (61 atoms): 93 to 1,581 s each on 8 vCPUs (AMD EPYC, Intel Xeon).", "r²SCAN+rVV10 points that settle a minimum, and its search for lower states, in the DFT code, 4 runs (61 atoms): 814 to 3,777 s each on 16 vCPUs (AMD EPYC, Intel Xeon).", "r²SCAN+rVV10 points that settle a saddle, and its search for lower states, in the DFT code, 8 runs (61 atoms): 924 to 12,272 s each on 16 vCPUs (AMD EPYC, Intel Xeon).", "r²SCAN+rVV10 single point of a clean slab, with the search for lower states, in the DFT code (60 atoms): 111 s on 16 vCPUs (AMD EPYC).", "r²SCAN+rVV10 states of a free atom in the DFT code (1 atoms): 152 s on 8 vCPUs (AMD EPYC).", "r²SCAN+rVV10 single point of a clean slab, for its band edges, in the DFT code (60 atoms): 16 s on one H200.", "r²SCAN+rVV10 single points for the adatom's vibrations in the DFT code, 3 runs (61 atoms): 447 to 871 s each on 16 vCPUs (AMD EPYC, Intel Xeon).", "rev-vdW-DF2 relaxation of a clean slab, 2 runs (60 atoms): 60 to 90 s each on 16 vCPUs (AMD EPYC).", "rev-vdW-DF2 single point of a clean slab, with the search for lower states, in the DFT code (60 atoms): 99 s on 16 vCPUs (AMD EPYC).", "rev-vdW-DF2 states of a free atom in the DFT code (1 atoms): 109 s on 8 vCPUs (AMD EPYC).", "rev-vdW-DF2 points that settle a minimum, and its search for lower states, in the DFT code, 5 runs (61 atoms): 368 to 1,021 s each on 16 vCPUs (AMD EPYC, Intel Xeon).", "rev-vdW-DF2 points that settle a saddle, and its search for lower states, in the DFT code, 3 runs (61 atoms): 621 to 1,562 s each on 16 vCPUs (AMD EPYC, Intel Xeon).", "rev-vdW-DF2 single points that steer the search in the DFT code, 9 runs (61 atoms): 156 to 622 s each on 16 vCPUs (AMD EPYC, Intel Xeon, Intel Xeon 6975P-C).", "PBEsol relaxation of a clean slab, 2 runs (60 atoms): 11 to 75 s each on 16 vCPUs (AMD EPYC).", "PBEsol single point of a clean slab, with the search for lower states, in the DFT code (60 atoms): 97 s on 16 vCPUs (AMD EPYC).", "PBEsol states of a free atom in the DFT code (1 atoms): 26 s on 8 vCPUs (AMD EPYC).", "PBEsol points that settle a minimum, and its search for lower states, in the DFT code, 5 runs (61 atoms): 292 to 1,668 s each on 16 vCPUs (AMD EPYC, Intel Xeon).", "PBEsol points that settle a saddle, and its search for lower states, in the DFT code, 3 runs (61 atoms): 626 to 1,349 s each on 16 vCPUs (Intel Xeon).", "PBEsol single points that steer the search in the DFT code, 7 runs (61 atoms): 98 to 471 s each on 16 vCPUs (AMD EPYC, Intel Xeon, Intel Xeon Platinum 8124M).", "HSE06+D3(BJ) single point of a clean slab, with the search for lower states, in the DFT code (60 atoms): 39 s on one H200.", "HSE06+D3(BJ) states of a free atom in the DFT code (1 atoms): 49 s on 8 vCPUs (AMD EPYC).", "HSE06+D3(BJ) single point of a clean slab, for its band edges, in the DFT code (60 atoms): 11 s on one H200.", "HSE06+D3(BJ) single points, with the search for lower states, in the DFT code (61 atoms): 272 s on one H100.", "r²SCAN+rVV10 single points that steer the search in the DFT code (61 atoms): 22 s on one H100.", "r²SCAN+rVV10 points that settle a saddle, and its search for lower states, in the DFT code (61 atoms): 68 s on one H100.", "search for sites and paths on the learned potential PET-OMat-S v1.0.0, corrected to the DFT points so far (61 atoms): 472 s on 16 vCPUs (AMD EPYC).", "r²SCAN+rVV10 points that settle a minimum, and its search for lower states, in the DFT code (61 atoms): 86 s on one H100."]}